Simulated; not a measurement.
{"material": "amorphous Ge₁₅Se₇₅Te₁₀", "family": "selector and phase-change alloys", "design": {"base": "Se", "second": "Ge", "second_percent": 15, "third": "Te", "third_percent": 10, "fourth": null, "fourth_percent": 0}, "nominal_atomic_percent": {"Ge": 15.0, "Se": 75.0, "Te": 10.0}, "method": "One cell of this glass, which learned potentials quenched from the melt and DFT then relaxed. One cell's values scatter about the glass's. The melts were cooled under a load, which was chosen to bring six trial glasses near their measured densities. So fast a quench leaves more disorder than a real glass has, and the composition may really crystallise or unmix. VASP then calculated the cells in r²SCAN+rVV10 at one k-point, without spin. A cell counts as relaxed if no force is over 0.15 eV/Å. A learned potential proposes how the ions follow a strain or a field, and directions in which it slides are pinned. That can leave one cell's modulus a fifth too high. The moduli are Voigt's averages, an upper bound. Neighbours are counted within 0.4 Å of the sum of their covalent radii but not across four-membered rings, and their means are over the atoms. The mean bond length averages each kind of bond's median. The formation energy is from the elements' crystals and molecules, whose runs had their own cutoff and k-meshes, with no correction. The electrons' responses are plain r²SCAN's. The spectrum is of independent electrons on a finer mesh, with the empty bands raised by HSE06's shift. Tauc's line is fitted where α is 100,000 to 400,000 per cm. The index is at 1550 nm, from that spectrum alone. The index leaves out the defects' absorption, below the Tauc gap or under 0.25 eV in r²SCAN. A nearly gapless cell's index can be a fifth from the others'.", "check_against_measurements": {"summary": "Against measurements on chalcogenide films and glasses, this method's mean error, and its root-mean-square error in a change, were: density 3% low and 4% (32 cases, and 1 with no value); Young's modulus 14% low and 20% (32 cases); index 7% high and 11% (18 cases); dielectric constant κ 4% high and 24% (8 cases, and 2 with no value); Tauc gap 22% low and 29% (27 cases). Over amorphous materials of all sorts, they were 1% high and 2% for 50 bond lengths, and 1% high and 13% for 53 coordination numbers. Between like materials the Tauc gap did no better than predicting no change. There were too few cases to judge dielectric constant κ. No formation energy or thermal conductivity was compared.", "properties": {"density": {"bar": "met", "least_change_taken_as_resolved": "10%"}, "Young's modulus": {"bar": "missed, with an error in a change of 20%, against a bar of 13% and 44% for predicting no change", "least_change_taken_as_resolved": "22%"}, "refractive index": {"bar": "missed, with an error in a change of 11%, against a bar of 3.5% and 22% for predicting no change", "least_change_taken_as_resolved": "13%"}, "mean bond length": {"bar": "missed, with an error in a change of 2.7% among films, against a bar of 2% and 22% for predicting no change", "least_change_taken_as_resolved": "4%"}, "mean coordination number": {"bar": "missed, with an error in a change of 13% (15% among films), against a bar of 10% and 69% for predicting no change", "least_change_taken_as_resolved": "17%"}}, "failed": {"Tauc gap, between like materials": "an error in a change of 29%, against a bar of 9% and 24% for predicting no change"}}, "atoms_in_the_cell": {"Ge": 15, "Se": 75, "Te": 10}, "density_g_per_cm3": 4.436, "youngs_modulus_gpa": 14.652, "mean_coordination": 2.3, "mean_bond_length_angstrom": 2.405, "formation_energy_ev_per_atom": -0.049, "static_dielectric_constant": 8.7, "refractive_index": 2.675, "tauc_gap_ev": 1.323, "bulk_modulus_gpa": 12.788, "shear_modulus_gpa": 5.596, "electronic_dielectric_constant": 7.026, "hse06_gap_between_levels_at_gamma_ev": 1.649, "failures": [], "structure_from_the_learned_potential": {"cubic_cell_side_angstrom": 14.581, "positions_angstrom": {"Ge": [[4.94, 4.064, 10.984], [11.379, 9.843, 13.06], [9.094, 12.391, 0.45], [13.247, 4.95, 9.368], [3.08, 4.814, 3.901], [6.27, 10.479, 1.425], [12.161, 8.308, 1.825], [7.984, 3.343, 12.912], [13.311, 13.689, 10.043], [8.977, 7.779, 7.56], [4.494, 6.549, 8.692], [11.142, 9.841, 7.158], [0.515, 14.512, 12.883], [0.196, 9.794, 3.43], [4.418, 7.827, 2.726]], "Se": [[7.88, 5.554, 13.731], [5.505, 6.366, 10.828], [0.204, 7.582, 4.291], [5.486, 12.417, 0.301], [5.244, 9.89, 11.945], [2.429, 14.08, 7.533], [13.492, 9.628, 7.097], [8.159, 1.125, 5.449], [6.747, 1.317, 1.776], [4.61, 13.749, 4.627], [2.602, 7.354, 1.24], [12.479, 10.295, 3.082], [4.879, 4.474, 7.537], [3.797, 6.879, 4.804], [4.892, 10.082, 3.318], [12.955, 8.512, 14.186], [1.714, 8.875, 12.106], [10.688, 8.438, 9.04], [1.259, 1.568, 14.438], [8.492, 10.922, 2.215], [6.86, 1.508, 14.021], [9.691, 8.839, 5.56], [3.806, 4.034, 13.071], [5.336, 8.406, 7.456], [14.057, 6.039, 7.406], [0.218, 12.38, 13.845], [0.944, 12.749, 10.046], [12.775, 0.377, 8.096], [5.34, 11.624, 10.225], [10.235, 2.855, 12.247], [2.153, 14.473, 11.164], [8.132, 13.448, 4.74], [7.212, 8.886, 8.756], [8.42, 5.506, 7.357], [0.099, 3.223, 10.159], [7.037, 5.972, 5.5], [11.562, 3.635, 6.611], [9.232, 0.774, 8.925], [12.886, 10.24, 11.223], [2.126, 6.711, 8.949], [1.377, 11.236, 4.895], [13.27, 6.56, 11.126], [3.591, 3.335, 9.156], [4.497, 1.844, 2.368], [11.691, 11.91, 10.084], [11.058, 4.074, 8.864], [4.909, 3.27, 4.208], [2.71, 4.99, 1.551], [12.131, 5.813, 6.003], [6.945, 2.832, 10.825], [5.573, 12.502, 6.406], [1.498, 10.016, 1.45], [11.998, 0.948, 3.836], [10.363, 12.778, 5.008], [3.58, 11.92, 7.458], [3.191, 10.58, 12.774], [12.589, 4.918, 0.013], [13.693, 6.568, 2.474], [3.814, 0.817, 6.098], [1.277, 3.999, 5.233], [13.442, 2.579, 2.934], [9.714, 0.058, 1.058], [7.31, 1.306, 7.599], [9.259, 8.905, 12.528], [3.464, 1.733, 13.56], [10.681, 12.21, 7.302], [6.416, 6.982, 1.779], [6.151, 8.576, 0.013], [7.353, 12.364, 13.435], [8.348, 14.154, 10.704], [9.922, 7.59, 1.942], [12.987, 0.449, 11.963], [11.138, 12.038, 13.92], [0.949, 2.057, 3.949], [11.787, 13.997, 2.079]], "Te": [[10.476, 5.374, 3.176], [13.967, 11.998, 6.285], [9.825, 6.418, 12.229], [7.754, 11.884, 9.586], [1.797, 9.13, 9.578], [7.938, 4.467, 3.585], [14.474, 5.173, 12.905], [11.513, 2.626, 14.457], [1.584, 12.581, 1.435], [0.211, 1.934, 7.962]]}}, "structure_relaxed_by_dft": {"cubic_cell_side_angstrom": 14.585, "positions_angstrom": {"Ge": [[5.02, 4.175, 10.996], [11.242, 9.892, 13.115], [8.938, 12.486, 0.54], [13.152, 4.882, 9.337], [2.986, 4.797, 3.888], [6.258, 10.39, 1.613], [12.112, 8.42, 1.87], [8.07, 3.424, 12.864], [13.286, 13.599, 9.99], [9.061, 7.618, 7.458], [4.484, 6.622, 8.632], [11.183, 9.747, 7.061], [0.492, 0.079, 12.873], [0.25, 9.859, 3.396], [4.352, 7.764, 2.847]], "Se": [[8.01, 5.529, 13.906], [5.26, 6.536, 10.873], [0.134, 7.669, 4.316], [5.339, 12.292, 0.537], [5.282, 9.77, 12.144], [2.665, 14.123, 7.488], [13.536, 9.626, 7.27], [8.449, 1.241, 5.627], [6.61, 1.348, 1.609], [4.774, 13.797, 4.557], [2.57, 7.409, 1.279], [12.513, 10.413, 3.099], [4.816, 4.468, 7.598], [3.676, 6.812, 4.904], [4.906, 9.979, 3.518], [12.854, 8.56, 14.22], [1.697, 8.756, 12.004], [10.794, 8.296, 8.931], [1.312, 1.873, 14.231], [8.475, 11.004, 2.343], [6.926, 1.538, 13.866], [9.746, 8.693, 5.451], [4.035, 4.054, 13.161], [5.471, 8.409, 7.391], [14.003, 5.888, 7.361], [14.331, 12.957, 14.304], [0.928, 12.684, 10.057], [12.709, 0.283, 8.04], [5.299, 11.289, 10.209], [10.318, 2.876, 12.207], [2.147, 14.371, 11.205], [8.306, 13.639, 4.662], [7.381, 8.8, 8.673], [8.347, 5.369, 7.256], [0.027, 3.169, 10.119], [7.186, 5.814, 5.257], [11.474, 3.494, 6.606], [9.246, 0.625, 9.222], [12.871, 10.33, 11.417], [2.125, 6.989, 8.559], [1.504, 11.111, 4.956], [13.189, 6.571, 11.038], [3.614, 3.33, 9.275], [4.383, 1.934, 2.183], [11.681, 11.808, 10.034], [10.953, 4.026, 8.854], [4.907, 3.358, 4.002], [2.417, 5.043, 1.58], [12.113, 5.61, 5.905], [7.151, 3.175, 10.681], [5.814, 12.573, 6.323], [1.531, 10.144, 1.379], [11.97, 1.013, 3.862], [10.454, 12.763, 5.006], [3.859, 12.001, 7.444], [3.176, 10.352, 12.92], [12.643, 4.923, 14.553], [13.675, 6.679, 2.473], [3.998, 0.855, 6.055], [1.279, 3.838, 5.263], [13.41, 2.632, 2.887], [9.602, 0.172, 1.059], [7.477, 1.268, 7.717], [9.217, 8.883, 12.358], [3.562, 1.757, 13.475], [10.534, 12.068, 7.276], [6.333, 6.843, 1.932], [6.239, 8.471, 0.192], [7.126, 12.404, 13.599], [8.041, 14.176, 10.901], [9.868, 7.672, 1.944], [12.941, 0.404, 11.868], [10.901, 12.116, 13.87], [0.923, 2.018, 3.816], [11.66, 14.09, 2.105]], "Te": [[10.63, 5.408, 3.012], [14.196, 11.928, 6.445], [9.905, 6.428, 12.337], [7.701, 11.829, 9.806], [1.909, 9.304, 9.521], [8.192, 4.304, 3.407], [14.464, 5.23, 12.808], [11.638, 2.595, 14.376], [1.495, 12.703, 1.537], [0.164, 1.811, 7.971]]}}, "run_times": ["melt and quench on a learned NEP in LAMMPS, and an anneal on PET-MAD-S 1.6, 6 runs (100 atoms): 1,051 to 1,116 s each on 4 vCPUs (AMD EPYC).", "r²SCAN+rVV10 relaxation in VASP, 6 runs (100 atoms): 512 to 1,817 s each on 16 vCPUs (AMD EPYC).", "r²SCAN response to a field in VASP, 4 runs (100 atoms): 1,012 to 2,303 s each on 16 vCPUs (AMD EPYC, Intel Xeon).", "r²SCAN+rVV10 force constants in VASP, 4 runs (100 atoms): 459 to 954 s each on 16 vCPUs (AMD EPYC).", "r²SCAN+rVV10 elastic constants in VASP, 6 runs (100 atoms): 657 to 1,423 s each on 16 vCPUs (AMD EPYC, Intel Xeon).", "HSE06 levels in VASP, 4 runs (100 atoms): 156 to 353 s each on 16 vCPUs (AMD EPYC, Intel Xeon).", "r²SCAN optical spectrum in VASP, 4 runs (100 atoms): 467 to 977 s each on 16 vCPUs (AMD EPYC)."]}